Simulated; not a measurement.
{"formula": "PuVO5", "space_group": "C2/c", "property": "orbital make-up of the electronic states", "method": {"name": "r²SCAN+U (U = 1 eV on Pu and 1 eV on V), with Löwdin's projections of the states", "program": "dft", "known_error": "We haven't tested it with a U on an f shell, and without a U another choice of orbitals often changes a share by 10 to 60% of itself, and typically moves a centre by 0.1 eV, or by 0.3 for an early metal's d and 0.7 for a metal's p."}, "notes": ["The DFT code projects the states on free atoms' orbitals, made orthogonal by Löwdin's method, and our own script averages over energy, so counts and shares are approximate.", "A shell's centre is the mean energy of the middle 80% of its filled states, over all its element's atoms, and its marks are the means around their 10% and 90% points. Its count includes its share of the bonds, so a formally empty shell has one too.", "What a shell has below the lowest energy that is counted, as in the 2s bands of N, O and F, is left out, so its count can be short.", "Energies are from the valence-band top, and states are counted down to −12 eV. A shell may have gaps between its marks, so its centre is a mean and needn't be a level. Weight in a distant band can pull a mark far out, and the centre too.", "The U lowers the filled states of the shell that it acts on and raises the empty ones, so these figures depend on its size.", "In reality the 5f states of Pu are much changed by spin–orbit coupling and by correlation, which are left out, so their figures are only a rough guide.", "The shares of the highest filled and the lowest empty state are means over any states that are degenerate with them. Those within 0.3 eV can differ, since a flatter band nearby can outweigh that state.", "The rest of the states lies in shells that aren't named, such as most elements' outer s, or in no orbital, as between the atoms. Most metals' empty p shells aren't projected on, so their neighbours' counts and shares take in part of that weight.", "The d shell of Pu is wide enough to take in part of the neighbours' states, so its weight in the filled states can be too high.", "The remaining notes are on the crystal's structure and ground state.", "r²SCAN+U can choose the wrong magnetic order, or give one to a crystal that really has none."], "caution": "The crystal's structure or ground state is in some doubt; see the notes after the results.", "structure": {"cell": {"a": 8.202, "b": 7.935, "c": 7.889, "beta": 119.58}, "sites": [["Pu", "4a", 0, 0, 0], ["V", "4e", 0, 0.3889, 0.25], ["O", "4e", 0, 0.9273, 0.25], ["O", "8f", -0.0148, 0.2632, 0.067], ["O", "8f", 0.1971, 0.5108, 0.3402]], "relaxed_in": "r²SCAN+U (U = 1 eV on Pu and 1 eV on V)", "starting_structure": "a calculated one from the Alexandria database"}, "values": {"filled_shells": {"Pu 6d": {"electrons_per_atom": 1.4, "centre_eV": -3.44, "lower_mark_eV": -4.5, "upper_mark_eV": -1.9}, "Pu 5f": {"electrons_per_atom": 4.6, "centre_eV": -2.05, "lower_mark_eV": -3.4, "upper_mark_eV": -0.5}, "V 3d": {"electrons_per_atom": 2.9, "centre_eV": -3.58, "lower_mark_eV": -4.5, "upper_mark_eV": -2.2}, "O 2p": {"electrons_per_atom": 4.6, "centre_eV": -2.53, "lower_mark_eV": -4.2, "upper_mark_eV": -0.9}}, "shares_within_0.3_eV_of_the_valence_band_top_percent": {"O 2p": 57, "Pu 5f": 39, "V 3d": 1, "Pu 6d": 1, "the rest": 3}, "shares_within_0.3_eV_of_the_conduction_band_bottom_percent": {"Pu 5f": 77, "O 2p": 12, "V 3d": 4, "the rest": 6}, "shares_of_the_highest_filled_state_percent": {"O 2p": 59, "Pu 5f": 38, "the rest": 3}, "shares_of_the_lowest_empty_state_percent": {"Pu 5f": 78, "O 2p": 12, "V 3d": 4, "the rest": 6}, "other_spins_edge_below_the_valence_band_top_eV": 0.73, "other_spins_edge_above_the_conduction_band_bottom_eV": 0.83, "top_and_bottom_have_opposite_spins": false}, "ground_state": {"method": "r²SCAN+U", "program": "dft", "energy_above_hull_meV_per_atom": 74, "magnetic_order": "ferromagnetic"}, "notes_on_the_results": {"notes": ["The remaining notes are on the crystal's structure and ground state.", "The ground state's moments on plutonium are the spins alone, without the orbital moments that spin–orbit coupling brings. The real moments on plutonium, and their order, may be quite different, or they may vanish.", "The electrons with a U may settle in several states, and this is the lowest that a search found in this cell."]}, "run_times": {"this_property": ["r²SCAN+U single point with density of states (14 atoms, 100 k-points, 968-point k-mesh for the density of states, spin-polarised): 1.8 min on 16 vCPUs (Intel Xeon)."]}}